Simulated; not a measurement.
{"formula": "FeAsSe", "space_group": "P2_1/c", "property": "phonon spectrum", "method": {"name": "harmonic phonons by finite displacements in r²SCAN", "program": "The DFT code for the forces and phonopy 4.13 for the interpolation, with our own scripts for the force constants and sums", "known_error": "In our tests of r²SCAN on insulators without moments, the highest optical frequency at Γ, without any longitudinal shift, was typically 1.3% from the measured one (91 crystals) and the entropy at 298 K 1.2% (62), with nine in ten within about 6 and 4%, but one soft polar mode was 30% too low."}, "notes": ["The force constants are from frozen waves at 8 distinct wavevectors, on a superlattice that is at least 11 Å across.", "The LO–TO splitting is from Born charges and ε∞ found by perturbation theory with r²SCAN.", "The optical frequencies at Γ are without the shift of the longitudinal modes.", "The sums over the modes are given whether or not the crystal survives to each temperature, and leave out anharmonicity and thermal expansion.", "An instability between the calculated wavevectors could be missed, as could a weak one to a uniform strain.", "The Debye temperature is that of a Debye spectrum with the same mean frequency, and can lie far from the usual one, which rests on the sound waves.", "The dispersion's lines are in the reciprocal axes of the conventional cell, and run from Γ up to the wave that doubles the primitive cell. A point with * is interpolated, which is least sure for the lowest branches, and can make a real mode imaginary. At ζ = 0 the longitudinal modes have their shift for that direction.", "Wavevectors q are in the reciprocal axes of the conventional cell."], "structure": {"cell": {"a": 5.897, "b": 5.838, "c": 5.937, "beta": 112.9}, "sites": [["Fe", "4e", 0.2242, 0.0002, 0.2091], ["As", "4e", 0.3571, 0.6362, 0.123], ["Se", "4e", 0.1558, 0.1313, 0.8218]], "relaxed_in": "r²SCAN", "starting_structure": "a calculated one from the Materials Project"}, "values": {"has_imaginary_modes": false, "highest_frequency_cm-1": 374, "optical_frequencies_at_gamma_cm-1": [124, 124, 158, 161, 164, 165, 174, 185, 204, 205, 208, 209, 213, 215, 230, 232, 241, 243, 244, 257, 262, 267, 277, 279, 279, 290, 290, 298, 301, 323, 324, 329, 346], "highest_longitudinal_frequency_at_gamma_cm-1": 374, "frequencies_at_zone_boundary_cm-1": {"q = (1/2, 0, 0)": [86, 98, 99, 108, 162, 166, 172, 173, 175, 176, 179, 186, 189, 193, 196, 196, 207, 214, 225, 238, 241, 248, 252, 264, 283, 284, 288, 295, 297, 300, 303, 313, 316, 342, 349, 349], "q = (0, 0, 1/2)": [93, 93, 104, 104, 160, 160, 170, 170, 180, 180, 182, 182, 189, 189, 199, 199, 213, 213, 229, 229, 246, 246, 257, 257, 286, 286, 293, 293, 297, 297, 304, 304, 330, 330, 352, 352], "q = (0, 1/2, 0)": [97, 97, 109, 109, 148, 148, 161, 161, 171, 171, 187, 187, 189, 189, 195, 195, 214, 214, 239, 239, 246, 246, 261, 261, 276, 276, 285, 285, 305, 305, 309, 309, 321, 321, 347, 347], "q = (1/2, 0, 1/2)": [121, 121, 127, 127, 145, 145, 168, 168, 174, 174, 182, 182, 186, 186, 207, 207, 212, 212, 221, 221, 241, 241, 263, 263, 275, 275, 292, 292, 301, 301, 306, 306, 323, 323, 357, 357], "q = (1/2, 1/2, 1/2)": [127, 127, 141, 141, 148, 148, 149, 149, 170, 170, 189, 189, 194, 194, 214, 214, 217, 217, 232, 232, 233, 233, 251, 251, 273, 273, 294, 294, 301, 301, 306, 306, 326, 326, 352, 352], "q = (0, 1/2, 1/2)": [127, 127, 133, 133, 150, 150, 152, 152, 176, 176, 179, 179, 197, 197, 199, 199, 215, 215, 223, 223, 235, 235, 259, 259, 289, 289, 299, 299, 304, 304, 304, 304, 332, 332, 348, 348], "q = (1/2, 1/2, 0)": [130, 130, 133, 133, 147, 147, 155, 155, 174, 174, 185, 185, 189, 189, 208, 208, 212, 212, 219, 219, 235, 235, 259, 259, 290, 290, 294, 294, 305, 305, 317, 317, 317, 317, 351, 351]}, "dispersion_cm-1": {"(ζ, 0, 0)": {"ζ = 0": [0, 0, 0, 124, 124, 158, 161, 164, 165, 174, 185, 205, 205, 208, 209, 213, 215, 230, 233, 243, 243, 244, 257, 262, 267, 277, 279, 281, 290, 298, 301, 317, 323, 324, 346, 362], "ζ = 1/4*": [50, 56, 93, 120, 127, 155, 163, 165, 174, 179, 188, 192, 192, 203, 210, 211, 214, 224, 231, 235, 237, 246, 255, 263, 276, 279, 281, 291, 297, 299, 300, 315, 319, 334, 348, 357], "ζ = 1/2": [86, 98, 99, 108, 162, 166, 172, 173, 175, 176, 179, 186, 189, 193, 196, 196, 207, 214, 225, 238, 241, 248, 252, 264, 283, 284, 288, 295, 297, 300, 303, 313, 316, 342, 349, 349]}, "(0, ζ, 0)": {"ζ = 0": [0, 0, 0, 124, 124, 159, 161, 164, 167, 174, 185, 204, 205, 208, 209, 213, 215, 232, 232, 241, 243, 245, 257, 263, 267, 279, 279, 290, 290, 297, 298, 301, 323, 324, 329, 370], "ζ = 1/4*": [49, 60, 91, 131, 133, 139, 149, 164, 169, 179, 186, 192, 196, 200, 207, 207, 219, 231, 233, 238, 240, 246, 256, 264, 267, 280, 281, 288, 299, 300, 303, 307, 321, 322, 334, 364], "ζ = 1/2": [97, 97, 109, 109, 148, 148, 161, 161, 171, 171, 187, 187, 189, 189, 195, 195, 214, 214, 239, 239, 246, 246, 261, 261, 276, 276, 285, 285, 305, 305, 309, 309, 321, 321, 347, 347]}, "(0, 0, ζ)": {"ζ = 0": [0, 0, 0, 124, 124, 158, 161, 164, 165, 174, 185, 204, 205, 209, 212, 213, 215, 230, 232, 243, 243, 244, 257, 262, 267, 277, 279, 279, 290, 298, 301, 314, 323, 324, 346, 366], "ζ = 1/4*": [52, 57, 94, 119, 127, 157, 162, 162, 173, 178, 187, 190, 197, 207, 209, 213, 221, 224, 226, 231, 238, 250, 255, 261, 275, 283, 284, 287, 294, 298, 298, 318, 322, 327, 348, 361], "ζ = 1/2": [93, 93, 104, 104, 160, 160, 170, 170, 180, 180, 182, 182, 189, 189, 199, 199, 213, 213, 229, 229, 246, 246, 257, 257, 286, 286, 293, 293, 297, 297, 304, 304, 330, 330, 352, 352]}}, "density_of_states": {"bin_width_cm-1": 20, "percent_of_modes": [0, 0, 0, 1, 2, 3, 6, 6, 10, 11, 9, 9, 6, 4, 12, 9, 4, 5, 1]}, "mean_frequency_cm-1": 227, "mean_frequency_by_element_cm-1": {"Fe": 278, "As": 193, "Se": 211}, "debye_temperature_of_the_mean_frequency_K": 435, "widest_gap_cm-1": 0, "zero_point_energy_meV_per_atom": 42.2, "vibrational_free_energy_meV_per_atom": {"50 K": 42, "100 K": 40, "200 K": 29, "298 K": 7, "600 K": -101, "1000 K": -303}, "vibrational_entropy_J_per_K_mol_atoms": {"50 K": 1.0, "100 K": 5.8, "200 K": 16.9, "298 K": 25.4, "600 K": 41.9, "1000 K": 54.4}, "isochoric_heat_capacity_J_per_K_mol_atoms": {"50 K": 3.1, "100 K": 11.5, "200 K": 19.9, "298 K": 22.4, "600 K": 24.3, "1000 K": 24.7}, "isochoric_specific_heat_at_298_K_J_per_g_K": 0.321, "mean_on_site_force_constant_N_per_m": {"Fe": 268, "As": 176, "Se": 226}, "rms_displacement_along_one_axis_at_298_K_Å": {"Fe": 0.054, "As": 0.061, "Se": 0.057}, "rms_displacement_along_one_axis_at_0_K_Å": {"Fe": 0.035, "As": 0.036, "Se": 0.034}, "rms_displacement_by_axis_at_298_K_Å": {"Fe": {"a": 0.054, "b": 0.053, "c": 0.053}, "As": {"a": 0.062, "b": 0.06, "c": 0.063}, "Se": {"a": 0.058, "b": 0.056, "c": 0.056}}}, "ground_state": {"method": "r²SCAN", "program": "dft", "energy_above_hull_meV_per_atom": 82, "magnetic_order": "none"}, "notes_on_the_results": {"notes": ["The zone's boundary is listed only where a wave doubles the cell. The softest mode there has 47% of its kinetic energy on Se, 30% on As and 23% on Fe, and moves the atoms mostly along c. Se moves furthest.", "The spectrum has no gap wider than 6 cm⁻¹.", "The remaining notes are on the crystal's structure and ground state.", "At its size, the gap in r²SCAN is typically 20 to 40% too narrow, by our tests, and can be under half the real one."]}, "run_times": {"this_property": ["r²SCAN single point, 82 runs: from 22 s (12 atoms, 320 k-points) to 1.8 min (24 atoms, 160 k-points) on 16 vCPUs (AMD EPYC), summing to 97 min.", "r²SCAN DFPT permittivity and Born charges with their ground state (12 atoms, 192 k-points, further k-points of its own for the field's response): 49 s on 16 vCPUs (AMD EPYC).", "phonopy, phonon spectrum and thermal properties from given force constants (12 atoms): 4 s on 4 vCPUs (AMD EPYC).", "phonopy, phonon density of states from given force constants (12 atoms): 2 s on 4 vCPUs (AMD EPYC).", "phonopy, phonon dispersion from given force constants (12 atoms): 2 s on 4 vCPUs (AMD EPYC).", "Together these used 26 vCPU-hours."]}}